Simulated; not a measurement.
{"formula": "La3Ga5O12", "space_group": "Ia-3d", "property": "electric field gradients and quadrupole couplings", "method": {"name": "r²SCAN", "program": "dft", "known_error": "In our tests on 74 crystals, 83 quadrupole couplings of various elements lay typically 10% from the measured ones, and within 25% four times in five, though small ones can be far off."}, "notes": ["The gradients are for atoms at rest. Vzz is the tensor's principal value of largest size. A coupling is the size of eQVzz/h, for the isotope's tabulated quadrupole moment Q (Stone, IAEA, INDC(NDS)-0833, 2021). A site's number counts its element's sites in the structure's order.", "The remaining notes are on the crystal's structure and ground state.", "The gap in r²SCAN is typically 20 to 30% too narrow, by our tests."], "values": {"sites": {"La": {"Vzz_1e21_V_per_m2": -10.9, "asymmetry": 0.03, "isotope": "139La", "quadrupole_coupling_size_MHz": 54.3, "highest_NQR_line_MHz": 11.6}, "Ga1": {"Vzz_1e21_V_per_m2": 0.46, "asymmetry": 0.0, "Vzz_axis": "along ⟨111⟩", "isotope": "69Ga", "quadrupole_coupling_size_MHz": 1.9, "highest_NQR_line_MHz": 0.948}, "Ga2": {"Vzz_1e21_V_per_m2": -3.33, "asymmetry": 0.0, "Vzz_axis": "along ⟨100⟩", "isotope": "69Ga", "quadrupole_coupling_size_MHz": 13.8, "highest_NQR_line_MHz": 6.88}, "O": {"Vzz_1e21_V_per_m2": 7.44, "asymmetry": 0.57, "isotope": "17O", "quadrupole_coupling_size_MHz": 4.6, "highest_NQR_line_MHz": 1.31}}}, "structure": {"cell": {"a": 12.662}, "sites": [["La", "24c", 0.125, 0, 0.25], ["Ga", "16a", 0, 0, 0], ["Ga", "24d", 0.375, 0, 0.25], ["O", "96h", 0.0314, 0.0498, 0.6478]], "relaxed_in": "r²SCAN", "starting_structure": "a calculated one from the Materials Project"}, "ground_state": {"method": "r²SCAN", "program": "dft", "energy_above_hull_meV_per_atom": 0, "magnetic_order": "none"}, "notes_on_the_results": {"notes": ["By Löwdin's projections, Ga1's p orbital along the axis of Vzz holds 0.44 electrons, and the two across it 0.43 each on average; Ga2's p orbital along the axis of Vzz holds 0.46 electrons, and the two across it 0.42 each on average. These counts move charge from anions to cations, so they compare only between sites with like neighbours, and to about 0.03 electron. In our tests an imbalance of under 0.2 electron followed the gradient poorly."]}, "run_times": {"this_property": ["r²SCAN single point with electric field gradients (80 atoms, 4×4×4 k-mesh): 33 s on 16 vCPUs (AMD EPYC).", "r²SCAN single point (80 atoms, 4×4×4 k-mesh): 53 s on 16 vCPUs (AMD EPYC).", "Together these used 23 vCPU-minutes."]}}